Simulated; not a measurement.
{"formula": "CaAu4InGa2", "space_group": "R-3m", "property": "Bader charges", "method": {"name": "r²SCAN, with Bader's analysis of the density", "program": "our DFT code", "known_error": "In our tests on over 100 crystals, our DFT code's and VASP's mean charges of an element differed by 0.01 e in the median, and by about 0.3 e at most, in perchlorates, where our DFT code's match a calculation with all the electrons."}, "notes": ["Sites are numbered by element in the order of the structure's list, and are given only where an element's atoms differ by 0.05 e or more.", "A Bader charge is not an oxidation state: in a salt it's usually smaller, and in an alloy it also counts how the atoms share the space.", "Our own script averages the atoms' charges, and gives any maximum of the density on a bond between two like atoms of a non-metal or metalloid to those atoms.", "Electrons between the atoms, as in an electride, count as an atom's unless the density has a maximum there.", "The values leave out spin–orbit coupling."], "structure": {"cell": {"a": 4.357, "c": 29.954}, "sites": [["Ca", "3a", 0, 0, 0], ["Au", "6c", 0, 0, 0.1192], ["Au", "6c", 0, 0, 0.3961], ["In", "3b", 0, 0, 0.5], ["Ga", "6c", 0, 0, 0.2554]], "relaxed_in": "r²SCAN", "starting_structure": "a calculated one from the Alexandria database"}, "values": {"mean_charges_e": {"Ca": 1.47, "Au": -0.83, "In": 0.75, "Ga": 0.55}, "charges_of_unlike_sites_e": {"Au1": -0.64, "Au2": -1.02}, "mean_basin_volumes_Å3": {"Ca": 14.0, "Au": 25.3, "In": 18.3, "Ga": 15.4}}, "ground_state": {"method": "r²SCAN", "program": "our DFT code", "energy_above_hull_meV_per_atom": 94, "magnetic_order": "none"}, "run_times": {"this_property": ["Our DFT code, r²SCAN single point with Bader charges (8 atoms, 675 k-points): 39 s on 4 vCPUs (Intel Xeon)."]}}